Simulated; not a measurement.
{"material": "amorphous Ge₂₃As₁₇Se₆₀", "nominal_atomic_percent": {"As": 17.0, "Ge": 23.0, "Se": 60.0}, "how_its_cells_were_made": "A learned potential (a NEP) cooled 6 melts of about 100 atoms (starting temperature 1200 K) at 0.7 K/ps, under 0.3 GPa, and another, PET-MAD, annealed them. VASP, in r²SCAN+rVV10 without spin, then relaxed each glass's atoms and volume at 0 K. The melts were cooled under a load, which was chosen to bring six trial glasses near their measured densities. So fast a quench leaves more disorder than a real glass has, and the composition may really crystallise or unmix.", "cells": 6, "density": {"method": "The volume that VASP's r²SCAN+rVV10 gave after the learned potential's quench.", "known_error": "It was about 4% under the measured density in 32 chalcogenide glasses and films.", "g_per_cm3": 4.24}, "thermal_conductivity": {"method": "Calculated by the harmonic theory of Allen and Feldman, in r²SCAN+rVV10 without spin, by our plane-wave PAW DFT code. That relaxed each cell's atoms again at its volume, to 0.003 eV/Å, and found its force constants by perturbation theory, at 300 eV and Γ. They were interpolated to 4×4×4 wavevectors, with the long-ranged forces of the Born charges. A mode's diffusivity sums its couplings to the others by the heat flux, and we gave that sum's delta function a Gaussian's standard deviation of 0.38 to 0.43 meV, which is four spacings of the lower half of the modes. The modes have Bose–Einstein statistics, and the structure is frozen at every temperature. Anharmonicity, the long free paths of sound waves, any electrons' heat and a film's interfaces are left out.", "known_error": "It usually reads low, and it failed its check on changes. For about 35 chalcogenide glasses and films at room temperature, it gave a median of about 0.75 of the measured value, and 0.6 to 1.15 for eight in ten. Most bulk selenides read about 0.7, as did Ge₂Sb₂Te₅, the best-measured film, while one laboratory's films and two Te-rich glasses mostly read high. It followed the changes among bulk Ge–Ga–Se glasses, but among like tellurides it did worse than assuming none. Other temperatures are unchecked, and many such glasses soften or crystallise below 600 K.", "numerical_tests": "In tests on about ten chalcogenide cells, another k-point moved the value at 300 K by up to 4%, and the recommended 500 eV by about 1% at most. Leaving out the Born charges' forces lowered it by 2 to 6%. VASP's force constants, with our own sum, gave 7% more in one cell. Twice the atoms moved GeSe₂'s by −1 ± 3%.", "at_300_k_w_per_m_k": 0.149, "its_standard_error_over_the_cells": 0.003, "by_cell_at_300_k_w_per_m_k": {"1": 0.136, "2": 0.148, "3": 0.157, "4": 0.145, "5": 0.152, "6": 0.155}, "thermal_diffusivity_at_300_k_mm2_per_s": 0.115, "by_temperature_w_per_m_k": {"100 K": 0.132, "150 K": 0.141, "200 K": 0.146, "250 K": 0.148, "300 K": 0.149, "400 K": 0.15, "500 K": 0.151, "600 K": 0.151}}, "minimum_thermal_conductivity": {"method": "Cahill and Pohl's formula, for comparison, with the speeds of sound from Voigt's averages of VASP's r²SCAN+rVV10 elastic constants. For those a learned potential proposed how the ions follow a strain.", "known_error": "It reads high. For about 35 chalcogenides, the value at 300 K was a median 1.3 times the measured one, and 1.1 to 2.1 for eight in ten. Such cells' Young's moduli average about 14% under the measured ones, so the speeds are probably a little low.", "longitudinal_and_transverse_speeds_km_per_s": [2.24, 1.23], "at_300_k_w_per_m_k": 0.27, "at_high_temperature_w_per_m_k": 0.27}, "thermodynamics": {"method": "Our harmonic sums over the same r²SCAN+rVV10 modes of our DFT code, at constant volume.", "known_error": "They weren't checked against measurements. They leave out anharmonicity, expansion, the glass transition and the configurational entropy.", "heat_capacity_j_per_g_k": {"100 K": 0.219, "150 K": 0.264, "200 K": 0.287, "250 K": 0.299, "300 K": 0.306, "400 K": 0.314, "500 K": 0.318, "600 K": 0.32}, "vibrational_entropy_at_300_k_j_per_k_and_mole_of_atoms": 40.1, "zero_point_energy_mev_per_atom": 28.0}, "vibrations": {"method": "Our sums over the same harmonic r²SCAN+rVV10 modes and Allen–Feldman diffusivities of our DFT code, with the cells pooled. A participation ratio is 1 where all atoms share a mode's energy equally.", "known_error": "They weren't checked against measurements. In four cells of various glasses, VASP's wavenumbers agreed within about 5 cm⁻¹ (root mean square). So small a cell describes the lowest band poorly, and overstates a localised mode's participation ratio.", "columns": ["per cent of the modes", "their mean diffusivity in mm²/s", "per cent of the conductivity at 300 K", "their mean participation ratio at Γ", "per cent of the infrared intensity at Γ, by the Born charges of every cell"], "by_wavenumber_per_cm": {"0 to 20": [2.4, 0.467, 10.5, 0.43, 0.1], "20 to 40": [8.0, 0.298, 22.0, 0.47, 0.5], "40 to 60": [9.8, 0.211, 18.9, 0.45, 1.2], "60 to 80": [10.4, 0.165, 15.7, 0.45, 1.7], "80 to 100": [10.4, 0.128, 12.1, 0.45, 2.8], "100 to 120": [8.1, 0.093, 6.8, 0.41, 2.6], "120 to 140": [5.3, 0.067, 3.1, 0.31, 1.7], "140 to 160": [2.7, 0.024, 0.6, 0.15, 1.5], "160 to 180": [1.1, 0.007, 0.1, 0.06, 1.7], "180 to 200": [4.9, 0.019, 0.8, 0.13, 5.7], "200 to 220": [5.1, 0.024, 1.0, 0.13, 12.8], "220 to 240": [6.5, 0.027, 1.5, 0.15, 16.7], "240 to 260": [7.4, 0.039, 2.4, 0.19, 19.9], "260 to 280": [6.9, 0.039, 2.2, 0.2, 13.6], "280 to 300": [6.4, 0.03, 1.5, 0.16, 8.9], "300 to 320": [4.1, 0.024, 0.8, 0.11, 7.6], "320 to 340": [0.5, 0.006, 0.0, 0.05, 0.8]}}, "dielectric_response": {"method": "Perturbation theory in r²SCAN+rVV10 by our DFT code, on one shifted k-point, with the ions' part from the harmonic modes at Γ. One soft mode can dominate that part in a cell, so these are medians over every cell.", "known_error": "These weren't checked against measurements, and defect levels in a quenched cell's gap can inflate them. In 99 chalcogenide cells the electronic constant was a median 6% above that of a method in VASP, and the static one 9%. In cell 4, the program warned that the k-points may be too few for this response.", "electronic_dielectric_constant": 7.16, "static_dielectric_constant": 10.3, "mean_born_charges_e": {"As": 1.22, "Ge": 2.35, "Se": -1.24}}, "run_times": ["r²SCAN+rVV10 relaxation, perturbation theory with a field and Allen–Feldman sums in our DFT code, 6 runs (96 to 104 atoms): 838 to 3,031 s each on 16 vCPUs (AMD EPYC)."]}